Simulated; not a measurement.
{"formula": "LaPtCuIn2", "space_group": "P4/nmm", "property": "Bader charges", "method": {"name": "r²SCAN, with Bader's analysis of the density", "program": "our DFT code", "known_error": "In our tests on over 100 crystals, our DFT code's and VASP's mean charges of an element differed by 0.01 e in the median, and by about 0.3 e at most, in perchlorates, where our DFT code's match a calculation with all the electrons."}, "notes": ["Sites are numbered by element in the order of the structure's list, and are given only where an element's atoms differ by 0.05 e or more.", "A Bader charge is not an oxidation state: in a salt it's usually smaller, and in an alloy it also counts how the atoms share the space.", "Our own script averages the atoms' charges, and gives any maximum of the density on a bond between two like atoms of a non-metal or metalloid to those atoms.", "Electrons between the atoms, as in an electride, count as an atom's unless the density has a maximum there.", "The values leave out spin–orbit coupling."], "structure": {"origin_choice": 2, "cell": {"a": 4.524, "c": 10.874}, "sites": [["La", "2c", 0.25, 0.25, 0.2455], ["Pt", "2c", 0.25, 0.25, 0.6411], ["Cu", "2a", 0.75, 0.25, 0], ["In", "2b", 0.75, 0.25, 0.5], ["In", "2c", 0.25, 0.25, 0.8844]], "relaxed_in": "r²SCAN", "starting_structure": "a calculated one from the Open Quantum Materials Database"}, "values": {"mean_charges_e": {"La": 1.64, "Pt": -1.53, "Cu": -0.47, "In": 0.18}, "charges_of_unlike_sites_e": {"In1": 0.42, "In2": -0.06}, "mean_basin_volumes_Å3": {"La": 23.5, "Pt": 27.8, "Cu": 18.2, "In": 20.9}}, "ground_state": {"method": "r²SCAN", "program": "our DFT code", "energy_above_hull_meV_per_atom": 73, "magnetic_order": "none"}, "run_times": {"this_property": ["Our DFT code, r²SCAN single point with Bader charges (10 atoms, 384 k-points): 48 s on 4 vCPUs (Intel Xeon)."]}}